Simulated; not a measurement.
{"material": "amorphous SiO₂/largely crystalline HfO₂ with an oxide layer of 50% La and 50% Tm", "family": "dipole layers between amorphous silica and largely crystalline hafnia", "design": {"dopant": "La", "codopant": "Tm", "share": 50}, "added_cations_1e14_per_cm2": {"La": 3.63, "Tm": 3.63}, "method": "Learned potentials made this structure. NEP89 quenched the two films, and PET-MAD relaxed them, and then, with every mass set to 25 u, melted the middle of the stack at 5000 K, held it at 3200 K for 4.5 ps, cooled it to 1400 K in 9 ps and then to 100 K, and relaxed it. r²SCAN in our DFT code at 500 eV (PAW, Γ point, dipole correction) then relaxed it for up to 12 steps, towards 0.12 eV/Å. Atoms tagged 0 stayed where the potentials put them, and those tagged 2 moved as one body. The undoped stacks' and crystalline oxides' values were calculated beforehand in our DFT code, with the same PAW files. A threshold shift is the vacuum step of a blank, which is the same stack with a layer of HfO₂, less this stack's. The learned potential is poor for open 4f shells, so it melted Lu in place of Tm, and only the DFT relaxation tells the two apart. There Tm is trivalent, with its 4f electrons held in the core, so their levels are left out of the gap.", "check_against_measurements": "This method missed its check: for six elements, differences between mean shifts were 0.32 V off, where 0.25 was allowed and predicting no change gives 0.44. That supports a large change's direction, and not its size. The other quantities are unchecked. No measured shift was compared for Tm.", "limits": "There is no silicon channel, gate metal or fixed charge, and the layer was put at the interface by hand. The potentials have no explicit long-range electrostatics. PET-MAD's energies favour large dipoles more than r²SCAN's do, so it probably exaggerates differences between layers. The slab's free faces can set its gap. The melt's height is fixed by an assumed volume for each oxide, which the added thickness mostly repeats.", "note": "This is one small glass. Its step scatters from glass to glass by 0.6 to 1.2 V, depending on the layer, so only the mean of many is a prediction. A state's shares are as our DFT code divides it among the atoms, and another division would give other shares.", "caution": "Some of these results are doubtful; see the notes after them.", "zero_of_the_shifts": "The blank only adds HfO₂ to HfO₂, which should shift nothing, yet its vacuum step lies 0.26 ± 0.05 V from that of the stack with no layer, for an unknown cause. So the zero of these shifts is unsure by about that much, and those from the blank were mostly more negative than the measured ones.", "threshold_shift_of_all_cells_V": {"mean": -0.441, "standard_error": 0.075, "cells": 128, "mean_from_the_stack_with_no_layer": -0.177}, "r2SCAN": {"vacuum_step_hafnia_less_silica_eV": -0.723, "slab_gap_eV": 4.193, "highest_filled_state_shares": {"Si": 0.0, "O": 0.94, "Hf": 0.06, "La": 0.0, "Tm": 0.0}, "lowest_empty_state_shares": {"Si": 0.0, "O": 0.42, "Hf": 0.57, "La": 0.02, "Tm": 0.0}, "threshold_shift_V": -0.682, "largest_force_left_eV_per_angstrom": 0.308, "dopants": {"La": {"effective_coordination_number": 5.21, "oxygen_bond_angstrom": 2.424, "share_of_its_oxygens_on_Si": 0.42, "share_of_its_oxygens_on_Hf": 0.63}, "Tm": {"effective_coordination_number": 5.36, "oxygen_bond_angstrom": 2.21, "share_of_its_oxygens_on_Si": 0.21, "share_of_its_oxygens_on_Hf": 0.84}}, "Si_O_Si_bridges": 43, "oxygens_on_one_Si": 10, "O_O_bonds": 0}, "structure_from_the_learned_potentials": {"cell_angstrom": [10.5, 10.5, 29.0], "elements": "Si O Si O O Si Si O Si O O O O Si O Si O O O O Si O Si O O Si Si Si O O O O Si O O Si O O O Si O O O Si O Si O O O O O O O Si Si O O O O O O O Si Si Si O Si O O Si O O O Hf O O O Hf Hf O Hf O O O O O O O O O O Hf O O O Hf O O O Hf O O O O O Hf O O O Hf O Hf O Hf Hf O Hf O O O O O Hf Hf O Hf Hf O O O Hf O Hf Hf O O Hf O O O Hf O Hf Hf O La Tm La O O Tm O O Tm O Tm La O La O O O O O", "tags": "00001100011011111111101000011110101011010100110101001100111000000000110012211121221212212221111111212211222122122122121112221111221221122122211111111111111111111111", "positions_angstrom": [[4.75, 7.036, 8.553], [2.42, 5.132, 5.807], [0.911, 1.338, 6.072], [9.968, 1.146, 5.303], [7.898, 9.101, 10.318], [7.39, 5.704, 9.2], [4.015, 5.354, 6.184], [6.361, 6.863, 8.763], [9.177, 10.267, 5.736], [10.169, 8.185, 9.63], [3.298, 9.846, 11.422], [8.077, 5.046, 7.905], [0.804, 4.289, 12.711], [4.347, 0.627, 11.193], [6.752, 4.526, 10.09], [1.972, 9.058, 11.047], [2.71, 4.976, 10.448], [8.611, 0.441, 11.999], [4.66, 0.844, 9.565], [2.008, 8.857, 9.423], [1.564, 4.668, 9.332], [4.184, 5.686, 7.793], [3.234, 6.356, 11.179], [8.884, 2.545, 8.017], [4.571, 6.675, 5.396], [6.017, 2.934, 6.159], [1.333, 4.062, 6.4], [8.204, 0.181, 10.403], [1.998, 7.474, 11.586], [9.357, 7.811, 12.165], [3.55, 1.895, 11.807], [9.097, 10.41, 7.376], [10.418, 3.43, 11.65], [2.568, 8.235, 5.416], [6.931, 5.193, 12.651], [8.727, 3.839, 7.044], [0.757, 9.834, 11.866], [7.161, 1.061, 9.57], [7.56, 3.459, 5.955], [8.943, 7.88, 10.622], [10.188, 4.301, 6.407], [8.861, 3.748, 11.659], [1.618, 2.688, 5.566], [0.97, 7.788, 8.768], [1.141, 6.185, 8.9], [10.17, 0.333, 12.582], [4.386, 8.223, 7.492], [0.27, 1.887, 12.3], [6.209, 0.022, 7.411], [9.657, 0.669, 9.785], [0.701, 8.116, 7.234], [10.209, 9.089, 5.215], [0.487, 3.72, 10.144], [7.075, 4.953, 14.268], [6.171, 10.5, 5.781], [0.667, 1.459, 7.671], [8.445, 6.417, 10.176], [5.929, 5.929, 14.97], [4.111, 7.132, 10.038], [5.818, 1.536, 5.32], [7.659, 10.104, 5.206], [1.819, 3.884, 7.922], [4.148, 8.184, 5.87], [5.887, 1.155, 8.521], [1.2, 8.951, 5.93], [4.926, 4.071, 5.767], [9.696, 1.158, 8.262], [5.078, 9.391, 5.28], [5.57, 0.154, 12.123], [7.217, 4.02, 11.563], [1.77, 10.483, 5.941], [5.759, 2.565, 7.73], [1.866, 8.972, 17.039], [4.437, 2.564, 23.37], [0.436, 9.567, 21.782], [2.1, 4.102, 20.063], [2.178, 0.898, 20.221], [5.079, 9.264, 19.783], [7.103, 7.813, 22.267], [7.67, 7.965, 15.984], [4.439, 6.062, 23.369], [3.294, 0.814, 23.792], [6.772, 8.09, 20.201], [5.736, 7.812, 23.74], [5.225, 2.839, 17.201], [0.439, 6.066, 21.781], [5.687, 9.566, 21.783], [2.007, 7.07, 14.799], [0.484, 4.313, 23.736], [8.213, 2.563, 21.978], [8.215, 6.064, 21.976], [6.246, 4.245, 18.422], [9.713, 4.409, 19.526], [8.667, 7.041, 18.394], [1.171, 6.63, 18.948], [5.974, 7.17, 16.719], [7.462, 2.443, 18.122], [10.309, 1.896, 18.778], [8.543, 4.314, 23.789], [9.944, 6.387, 19.828], [5.684, 2.565, 21.783], [3.295, 7.814, 23.791], [7.264, 4.089, 20.134], [9.855, 8.444, 20.036], [0.434, 2.562, 21.779], [9.688, 2.562, 23.366], [3.292, 4.314, 23.794], [3.402, 3.766, 14.754], [5.734, 4.313, 23.739], [9.691, 9.563, 23.37], [7.234, 5.29, 16.987], [9.688, 6.062, 23.367], [0.487, 0.815, 23.739], [8.946, 9.502, 15.777], [1.852, 4.314, 22.266], [2.965, 9.565, 21.979], [3.552, 2.356, 16.165], [5.687, 6.063, 21.782], [4.577, 4.041, 19.543], [0.154, 5.264, 16.813], [2.547, 2.388, 17.893], [8.545, 0.816, 23.794], [4.439, 9.564, 23.368], [7.102, 0.814, 22.268], [9.325, 9.84, 17.662], [8.201, 9.121, 19.263], [6.186, 0.941, 17.406], [7.8, 0.565, 20.02], [2.962, 2.565, 21.981], [2.966, 6.063, 21.98], [3.508, 2.374, 19.747], [5.735, 0.815, 23.741], [1.851, 0.813, 22.264], [1.482, 6.946, 16.808], [6.233, 9.328, 18.035], [8.214, 9.564, 21.986], [1.854, 7.814, 22.265], [4.813, 0.77, 19.19], [8.545, 7.811, 23.793], [0.486, 7.815, 23.738], [7.101, 4.314, 22.265], [2.945, 5.676, 17.154], [8.916, 6.214, 16.522], [8.662, 2.502, 19.711], [3.846, 5.985, 12.586], [0.06, 6.51, 13.459], [3.81, 5.877, 14.668], [6.722, 1.352, 13.629], [4.412, 7.867, 15.795], [6.498, 2.665, 11.882], [3.451, 5.927, 19.326], [7.434, 0.344, 15.882], [4.647, 0.624, 16.046], [2.348, 2.698, 13.205], [3.565, 8.099, 19.713], [0.842, 3.746, 18.354], [2.986, 9.515, 15.107], [2.356, 1.308, 14.834], [0.912, 10.089, 18.932], [10.163, 7.712, 15.726], [5.375, 6.228, 18.361], [9.923, 10.416, 14.135], [6.908, 3.406, 14.625], [8.594, 5.55, 14.595]]}, "structure_after_r2SCAN": {"cell_angstrom": [10.5, 10.5, 29.0], "elements": "Si O Si O O Si Si O Si O O O O Si O Si O O O O Si O Si O O Si Si Si O O O O Si O O Si O O O Si O O O Si O Si O O O O O O O Si Si O O O O O O O Si Si Si O Si O O Si O O O Hf O O O Hf Hf O Hf O O O O O O O O O O Hf O O O Hf O O O Hf O O O O O Hf O O O Hf O Hf O Hf Hf O Hf O O O O O Hf Hf O Hf Hf O O O Hf O Hf Hf O O Hf O O O Hf O Hf Hf O La Tm La O O Tm O O Tm O Tm La O La O O O O O", "tags": "00001100011011111111101000011110101011010100110101001100111000000000110012211121221212212221111111212211222122122122121112221111221221122122211111111111111111111111", "positions_angstrom": [[4.75, 7.036, 8.553], [2.42, 5.132, 5.807], [0.911, 1.338, 6.072], [9.968, 1.146, 5.303], [7.919, 9.111, 10.36], [7.42, 5.734, 9.195], [4.015, 5.354, 6.184], [6.361, 6.863, 8.763], [9.177, 10.267, 5.736], [10.195, 8.231, 9.619], [3.369, 9.85, 11.416], [8.077, 5.046, 7.905], [0.772, 4.464, 12.585], [4.284, 0.761, 11.212], [6.777, 4.574, 10.097], [2.04, 9.106, 10.941], [2.651, 4.915, 10.399], [8.703, 0.497, 11.977], [4.71, 0.8, 9.592], [2.072, 8.853, 9.334], [1.48, 4.677, 9.292], [4.184, 5.686, 7.793], [3.179, 6.311, 11.101], [8.884, 2.545, 8.017], [4.571, 6.675, 5.396], [6.017, 2.934, 6.159], [1.333, 4.062, 6.4], [8.245, 0.187, 10.406], [2.034, 7.502, 11.468], [9.481, 7.835, 12.148], [3.363, 2.033, 11.491], [9.097, 10.41, 7.376], [10.358, 3.54, 11.603], [2.568, 8.235, 5.416], [7.135, 5.463, 12.592], [8.727, 3.839, 7.044], [0.815, 9.919, 11.645], [7.166, 1.069, 9.607], [7.56, 3.459, 5.955], [8.994, 7.899, 10.64], [10.188, 4.301, 6.407], [8.754, 3.606, 11.728], [1.618, 2.688, 5.566], [0.97, 7.788, 8.768], [1.16, 6.204, 8.862], [10.353, 0.532, 12.363], [4.386, 8.223, 7.492], [0.37, 2.038, 12.013], [6.209, 0.022, 7.411], [9.682, 0.648, 9.764], [0.701, 8.116, 7.234], [10.209, 9.089, 5.215], [0.274, 3.906, 10.056], [7.409, 5.315, 14.22], [6.171, 10.5, 5.781], [0.667, 1.459, 7.671], [8.494, 6.456, 10.136], [6.323, 6.391, 14.845], [4.136, 7.084, 10.047], [5.818, 1.536, 5.32], [7.659, 10.104, 5.206], [1.819, 3.884, 7.922], [4.148, 8.184, 5.87], [5.887, 1.155, 8.521], [1.2, 8.951, 5.93], [4.926, 4.071, 5.767], [9.696, 1.158, 8.262], [5.078, 9.391, 5.28], [5.309, 0.444, 12.452], [7.176, 4.175, 11.616], [1.77, 10.483, 5.941], [5.759, 2.565, 7.73], [2.44, 9.658, 16.618], [5.215, 3.212, 22.994], [1.215, 10.216, 21.406], [2.708, 4.69, 19.58], [2.901, 1.569, 19.844], [5.68, 9.779, 19.504], [7.881, 8.462, 21.892], [8.185, 8.433, 15.685], [5.218, 6.71, 22.993], [4.072, 1.462, 23.416], [7.456, 8.682, 19.855], [6.514, 8.46, 23.364], [5.466, 3.32, 17.366], [1.217, 6.714, 21.406], [6.466, 10.214, 21.408], [2.515, 7.76, 14.436], [1.262, 4.962, 23.361], [8.991, 3.212, 21.603], [8.994, 6.712, 21.601], [6.725, 4.873, 18.23], [10.317, 5.036, 19.115], [9.309, 7.642, 18.112], [1.732, 7.17, 18.521], [6.449, 7.828, 16.462], [7.92, 3.076, 17.8], [10.844, 2.546, 18.346], [9.322, 4.962, 23.414], [10.567, 6.988, 19.546], [6.463, 3.213, 21.407], [4.074, 8.463, 23.415], [7.928, 4.775, 19.78], [10.523, 9.028, 19.767], [1.212, 3.211, 21.403], [10.467, 3.211, 22.99], [4.071, 4.963, 23.419], [3.832, 4.338, 14.634], [6.513, 4.961, 23.363], [10.47, 10.211, 22.994], [7.713, 5.882, 16.822], [10.466, 6.711, 22.991], [1.265, 1.463, 23.363], [9.448, 9.983, 15.565], [2.63, 4.962, 21.89], [3.744, 10.213, 21.604], [4.052, 2.843, 15.835], [6.466, 6.712, 21.406], [5.159, 4.766, 19.459], [0.722, 5.836, 16.297], [2.925, 2.829, 17.474], [9.324, 1.464, 23.418], [5.217, 10.212, 22.993], [7.88, 1.462, 21.892], [9.981, 10.389, 17.39], [8.903, 9.73, 19.005], [6.711, 1.494, 17.216], [8.459, 1.209, 19.654], [3.741, 3.213, 21.605], [3.744, 6.711, 21.604], [4.146, 3.048, 19.202], [6.514, 1.464, 23.365], [2.63, 1.461, 21.889], [1.973, 7.697, 16.454], [6.756, 9.845, 17.701], [8.992, 10.212, 21.61], [2.632, 8.462, 21.89], [5.438, 1.234, 18.931], [9.323, 8.459, 23.418], [1.264, 8.463, 23.362], [7.879, 4.962, 21.89], [3.511, 6.41, 16.706], [9.401, 6.718, 16.309], [9.237, 3.152, 19.301], [3.656, 5.762, 12.512], [0.466, 6.764, 13.396], [4.212, 6.429, 14.572], [6.974, 1.669, 13.639], [5.004, 8.55, 15.366], [6.186, 3.03, 12.063], [3.944, 6.564, 18.994], [8.011, 0.871, 15.723], [5.379, 1.305, 15.615], [2.825, 3.477, 12.866], [4.071, 8.686, 19.53], [1.409, 4.399, 17.89], [3.611, 10.1, 14.458], [2.92, 1.899, 14.46], [1.59, 10.89, 18.489], [10.65, 8.218, 15.471], [5.864, 6.889, 18.112], [10.357, 10.761, 13.942], [7.163, 3.786, 14.649], [8.949, 5.868, 14.452]]}, "notes_on_the_results": {"known_limit": "Where our DFT code holds a lanthanide's 4f shell in the core, it uses pslibrary's PAW files with an added f projector. That projector was set by agreement with VASP, so a repeat in VASP isn't wholly independent. "}, "run_times": ["melt and quench of 2 cells with the learned potential PET-MAD, 64 runs (164 atoms): 2,121 to 5,505 s each on 4 vCPUs (AMD EPYC, Intel Xeon).", "r²SCAN relaxation in our DFT code, 128 runs (164 atoms): 119 to 1,366 s each on 16 vCPUs (AMD EPYC, Intel Xeon).", "HSE06 single point in our DFT code, 4 runs (164 atoms): 464 to 1,400 s each on 16 vCPUs (AMD EPYC, Intel Xeon)."]}